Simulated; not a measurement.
{"subject": "Diffusion of one Mo adatom on Co(0001) with Pb in a quarter of its top layer", "series": ["Adatoms on Co(0001) with Pb in a quarter of its top layer, in which the adatom changes", "Mo adatoms on Co(0001), with a solute in a quarter of its top layer, in which the solute changes"], "substrate": "The cell has Co₆₀Pb₄ and one adatom, in 10.06 × 10.06 Å at 60°, and is 22.0 Å high. It was cut from the hcp crystal (a = 2.516 Å in RPBE, and r²SCAN+rVV10's c/a of 1.626), with close-packed rows along x, and its lowest 32 atoms are held. The added element's arrangement is a chosen model, p(2×2), and wasn't compared with others, such as mixed, clustered or misfitted ones. In RPBE the slab's moments of over 0.3 μB are all parallel. The clean slab was relaxed in each semilocal method, also from one random shake, which found nothing lower by over 0.02 eV. No other reconstruction was tried, whatever the real face does.", "method": {"RPBE": "Plane-wave PAW in the DFT code, with a cutoff of 420 eV (the middle of a smooth one), 3 × 3 k-points centred on Γ, Gaussian smearing of 0.15 eV extrapolated to zero, and a dipole correction. Spin is collinear, with a free moment. Each site and saddle is converged to 0.03 eV/Å on DFT's own forces, and each saddle's DFT curvature along its path is negative or nearly zero, unless a doubt says otherwise. Forces had an SCF tolerance of 1e-6 eV an atom, which is looser than the default. Each energy had the default, and the program's search for lower electronic states. In a magnetic slab that search keeps the order of the slab's moments.", "r²SCAN+rVV10": "Converged in the same way at its own lattice constant (-2.1%), with a cutoff of 510 eV. RPBE's points didn't give its barriers, so it had a search of its own, from those paths.", "search": "The learned potential PET-OMat-S v1.0.0, corrected to this case's 24 RPBE points, proposed the structures. From 9 unlike places it found 2 sites and traced 1 path between sites, and 5 exchanges with one surface atom, of which DFT followed the lowest if it came within about 0.6 eV of the hops. Every energy here is DFT's, but which sites a saddle joins, and the stability of each point in other directions, rest on that corrected potential.", "left_out": "The energies have no zero-point or thermal part, and no spin–orbit coupling. The cell is neutral, and the surface has no defects but those named."}, "known_errors": ["No measurement on a strained, capped, alloyed or partly covered metal was compared. Against 87 measured barriers on flat faces, mostly of metals, r²SCAN+rVV10's median error is 26% (0.08 eV), more often too high than too low, which misses our mark of 20%. Between cases that share an adatom or a substrate and differ by over 0.1 eV, it has the right order in 169 of 186 pairs, with a mean error of 47% of the mean difference. The measurements have errors too, and those of different laboratories sometimes differ severalfold. On the 67 that all three have, the median errors are 25% in r²SCAN+rVV10, 26% in PBEsol and 19% in RPBE.", "Against 26 measured adsorption energies of metal atoms, nearly all on metals, r²SCAN+rVV10's median error is 26% (0.53 eV; always guessing the measured median gives 15%), and it binds too strongly in 21. That misses our mark of 10%.", "A harder search from other starts, begun on another potential, was made for 24 random cases of this sort. It changed none of 31 barriers by over 0.03 eV, and 2 more had a value in only one of the searches. Rearranged structures are only met by chance, and it met one over 0.1 eV below the usual search's lowest in 1 of those cases. In one its lowest site was 1.6 eV (20%) higher.", "In 15 random cases on flat metals, two more layers with a finer k-mesh and more vacuum changed barriers by a mean of 0.01 eV (2% of their mean size) and at most 0.03 eV, and adsorption energies by a mean of 0.04 eV (1% or less of their mean size) and at most 0.14 eV. In 1 case the larger cell gave no barrier. In one more the two cells' lowest sites were unlike structures, 2.8 eV apart.", "In 11 random cases on flat metals, a wider cell changed barriers by a mean of 0.01 eV (3% of their mean size) and at most 0.07 eV, and adsorption energies by a mean of 0.04 eV (1% of their mean size) and at most 0.11 eV. In one more the two cells' lowest sites were unlike structures, 1.1 eV apart."], "meanings": "An adsorption energy is from the clean slab and the free atom, and is negative where the atom binds. A barrier for hopping is the highest saddle on the lowest route that was found from the adatom's lowest site to a copy of it, less that site's energy. A structure counts as rearranged, and not as a site, if an atom of the slab has left its place, or if the adatom lies over 2 Å below where it would touch the slab from above (by covalent radii). In an exchange the adatom takes a surface atom's place, and that atom becomes the adatom. Its barrier also counts from the lowest site.", "doubts": ["Some of these results are doubtful; see the notes after them."], "energies_eV": {"barrier for hopping, in the easiest direction": {"RPBE": 1.01, "r²SCAN+rVV10": 0.965}, "barrier for exchange with a surface atom": {"r²SCAN+rVV10": 1.183}, "adsorption energy": {"RPBE": -3.349, "r²SCAN+rVV10": -3.385}, "energy after an exchange, from the adatom's lowest site": {"RPBE": -1.632}, "adsorption energy in the rearranged structure": {"RPBE": -4.982}}, "not_found": ["The barrier for exchange with a surface atom isn't given in RPBE. Its saddle lies 0.98 eV above the lowest site, but it begins at another site, and in RPBE the lowest way to there that was traced takes about 1.00 eV."], "rates_per_second": {"about": "At 25, 100, 250 and 400 °C, for crossing one copy of that saddle from the site that its barrier counts from, by transition-state theory with no tunnelling or recrossing. Every method takes RPBE's prefactors, which treat the adatom alone, on a held slab, as a quantum harmonic oscillator. The prefactors haven't been checked against measurements, and an error of 0.1 eV in a barrier changes a rate 49-fold at 25 °C and 5.6-fold at 400 °C.", "hopping, in the easiest direction": {"prefactor": "2.7e12, 2.7e12, 2.7e12, 2.7e12 (from vibrations of 3.5, 3.5 and 5.1 THz at the site, and 4.5 and 5.4 THz across the saddle)", "RPBE": "2.3e-5, 6.1e-2, 5.0e2, 7.3e4", "r²SCAN+rVV10": "1.3e-4, 2.5e-1, 1.3e3, 1.6e5"}, "exchange with a surface atom": {"prefactor": "2.7e12, 2.7e12, 2.7e12, 2.7e12 (assumed to be that for hopping in the easiest direction, so these rates may be tenfold off or more)", "r²SCAN+rVV10": "2.7e-8, 2.8e-4, 1.1e1, 3.7e3"}}, "routes_in_RPBE": {"barrier for hopping, in the easiest direction": "Routes of this height span the whole plane. On the corrected potential one of them has 2 moves, of 2.9 and 2.9 Å, and advances by (5.0, 0.0) Å."}, "sites_and_saddles_in_RPBE": {"lowest site": {"place": "an hcp hollow (above an atom of the second layer)", "nearest_neighbours_A": "1 Co at 2.32, 2 Co at 2.33, 3 Pb at 2.97", "height_over_the_clean_slab's_outermost_atom_A": 0.51, "most_displaced_atom_of_the_slab": "Pb, by 0.18 Å", "adatom's_Bader_charge_e": 0.22, "adatom's_Hirshfeld_moment_muB_along_the_top_layer's": -0.15, "change_in_the_work_function_eV": -0.25, "atoms_around_the_adatom_A": "Mo 0.00 0.00 0.00; Co -1.34 -0.77 -1.74; Co 0.00 1.54 -1.74; Co 1.34 -0.77 -1.74; Pb -2.56 1.48 -0.33; Pb 0.00 -2.96 -0.33; Pb 2.56 1.48 -0.33; Co 0.00 0.00 -3.70"}, "saddle of the hop": {"energy_over_the_lowest_site_eV": 1.01, "place": "the site atop an atom", "nearest_neighbours_A": "1 Co at 2.11", "height_over_the_clean_slab's_outermost_atom_A": 0.53, "most_displaced_atom_of_the_slab": "Pb, by 0.39 Å", "adatom's_Bader_charge_e": 0.28, "adatom's_Hirshfeld_moment_muB_along_the_top_layer's": -1.09, "change_in_the_work_function_eV": -0.26, "adatom's_rough_share_of_the_motion_along_the_path": 0.92, "atoms_around_the_adatom_A": "Mo 0.00 0.00 0.00; Co -0.01 -0.01 -2.11; Pb 1.37 2.44 -0.28; Pb -1.43 -2.41 -0.29; Co 2.40 0.10 -1.69; Co 1.11 -2.15 -1.69; Co -1.16 2.16 -1.68; Co -2.47 -0.08 -1.69; Co 1.27 0.79 -3.82; Co -1.35 0.77 -3.80; Co -0.05 -1.52 -3.82"}, "saddle of the exchange, whose barrier isn't given": {"energy_over_the_lowest_site_eV": 0.984, "nearest_neighbours_A": "2 Co at 2.19, 1 Pb at 2.82", "height_over_the_clean_slab's_outermost_atom_A": 0.05, "most_displaced_atom_of_the_slab": "Pb, by 1.22 Å, with its neighbours 2 Co at 2.70, 1 Mo at 2.82, 2 Co at 3.05 Å", "adatom's_Bader_charge_e": 0.37, "adatom's_Hirshfeld_moment_muB_along_the_top_layer's": -0.7, "change_in_the_work_function_eV": -0.01, "adatom's_rough_share_of_the_motion_along_the_path": 0.55, "atoms_around_the_adatom_A": "Mo 0.00 0.00 0.00; Co -0.16 1.67 -1.42; Co 1.36 -0.97 -1.41; Pb -2.37 -1.37 0.67; Co 2.27 1.31 -1.28; Co -2.55 1.01 -1.23; Co -0.40 -2.73 -1.23; Co -0.30 -0.18 -3.12; Pb 0.99 3.51 0.23; Pb 3.54 -0.90 0.23; Co -1.59 3.48 -1.30; Co 2.22 -3.12 -1.30; Co 1.06 2.05 -3.34; Co 2.31 -0.11 -3.34; Co -1.54 2.00 -3.31; Co 0.97 -2.34 -3.31"}, "end of the exchange": {"energy_over_the_lowest_site_eV": -1.632, "nearest_neighbours_A": "2 Co at 2.49, 1 Co at 2.53, 2 Co at 2.54, 2 Co at 2.55, 2 Co at 2.56, 1 Pb at 3.04", "height_over_the_clean_slab's_outermost_atom_A": -1.2, "most_displaced_atom_of_the_slab": "Pb, by 2.25 Å, with its neighbours 2 Co at 2.77, 1 Mo at 3.04 Å", "adatom's_Bader_charge_e": 0.43, "adatom's_Hirshfeld_moment_muB_along_the_top_layer's": -0.57, "change_in_the_work_function_eV": 0.1, "atoms_around_the_adatom_A": "Mo 0.00 0.00 0.00; Co -1.25 0.75 -2.02; Co 0.02 -1.45 -2.02; Co 1.31 0.76 -2.02; Co 1.28 -2.19 -0.02; Co -1.25 2.21 -0.02; Co -1.24 -2.23 -0.04; Co -2.55 0.05 -0.04; Co 1.29 2.21 -0.03; Co 2.56 0.01 -0.03; Pb -1.64 -0.95 2.38; Co -2.48 -1.43 -2.00; Co 0.02 2.91 -2.00; Co 2.53 -1.44 -2.00; Co 0.02 0.01 -4.07"}, "other site 1": {"energy_over_the_lowest_site_eV": 0.025, "place": "an fcc hollow (above no atom of the second layer)", "nearest_neighbours_A": "3 Co at 2.37, 3 Pb at 2.97", "height_over_the_clean_slab's_outermost_atom_A": 0.6, "most_displaced_atom_of_the_slab": "Pb, by 0.18 Å", "adatom's_Bader_charge_e": 0.21, "adatom's_Hirshfeld_moment_muB_along_the_top_layer's": 0.31, "change_in_the_work_function_eV": -0.26, "atoms_around_the_adatom_A": "Mo 0.00 0.00 0.00; Co -1.29 0.75 -1.84; Co 1.29 0.75 -1.84; Co 0.00 -1.50 -1.84; Pb 0.00 2.94 -0.43; Pb -2.54 -1.47 -0.43; Pb 2.54 -1.47 -0.43; Co 0.00 1.48 -3.80; Co -1.28 -0.74 -3.80; Co 1.28 -0.74 -3.80"}}, "in_the_other_searches": {"r²SCAN+rVV10": {"lowest site": {"place": "an fcc hollow (above no atom of the second layer)", "nearest_neighbours_A": "3 Co at 2.41, 3 Pb at 2.90", "size_of_the_adatom's_moment_muB": 1.13}, "saddle of the easiest hop": {"place": "the site atop an atom", "nearest_neighbours_A": "1 Co at 2.37, 2 Pb at 2.79", "size_of_the_adatom's_moment_muB": 3.17}}}, "clean_surface": {"work_function_eV": {"RPBE": 3.81, "r²SCAN+rVV10": 4.12}, "largest_Hirshfeld_moment_of_an_atom_muB": {"RPBE": 1.81, "r²SCAN+rVV10": 1.84}}, "free_atom": {"moment_muB": {"RPBE": 6.0, "r²SCAN+rVV10": 6.0}}, "notes_on_the_results": {"doubts": ["The search met a structure in which the atom has gone beneath the surface, or displaced or reacted with its atoms, and which is 1.63 eV lower in RPBE and 1.23 eV lower in r²SCAN+rVV10. So any barriers are those of a metastable adatom, and the barrier to that structure, which isn't given in RPBE, may be lower."]}, "run_times": ["r²SCAN+rVV10 relaxation of a bulk metal in the DFT code (2 atoms): 14 s on 8 vCPUs (AMD EPYC).", "r²SCAN+rVV10 relaxation of a clean slab (64 atoms): 564 s on 16 vCPUs (AMD EPYC).", "RPBE relaxation of a bulk metal in the DFT code (2 atoms): 13 s on 8 vCPUs (AMD EPYC).", "RPBE relaxation of a clean slab, 2 runs (64 atoms): 35 to 204 s each on 16 vCPUs (AMD EPYC).", "search for sites and paths on the learned potential PET-OMat-S v1.0.0 (65 atoms): 198 s on 8 vCPUs (Intel Xeon).", "RPBE single points that steer the search in the DFT code, 5 runs (65 atoms): 176 to 520 s each on 16 vCPUs (AMD EPYC, AMD EPYC 9R45, Intel Xeon).", "search for sites and paths on the learned potential PET-OMat-S v1.0.0, corrected to the DFT points so far, 6 runs (65 atoms): 222 to 498 s each on 8 vCPUs (AMD EPYC, Intel Xeon).", "RPBE points that settle a minimum, and its search for lower states, in the DFT code, 3 runs (65 atoms): 385 to 412 s each on 16 vCPUs (Intel Xeon).", "RPBE points that settle a saddle, and its search for lower states, in the DFT code, 2 runs (65 atoms): 856 to 1,032 s each on 16 vCPUs (AMD EPYC 9755).", "RPBE single point of a clean slab, with the search for lower states, in the DFT code (64 atoms): 131 s on 16 vCPUs (AMD EPYC).", "RPBE states of a free atom in the DFT code (1 atoms): 9 s on 8 vCPUs (AMD EPYC).", "RPBE single points for the adatom's vibrations in the DFT code, 2 runs (65 atoms): 397 to 597 s each on 16 vCPUs (AMD EPYC 9755, Intel Xeon).", "r²SCAN+rVV10 single point of a clean slab, with the search for lower states, in the DFT code (64 atoms): 308 s on 16 vCPUs (AMD EPYC).", "r²SCAN+rVV10 states of a free atom in the DFT code (1 atoms): 32 s on 8 vCPUs (AMD EPYC).", "r²SCAN+rVV10 points that settle a minimum, and its search for lower states, in the DFT code, 4 runs (65 atoms): 561 to 1,200 s each on 16 vCPUs (AMD EPYC, AMD EPYC 9755, Intel Xeon).", "r²SCAN+rVV10 points that settle a saddle, and its search for lower states, in the DFT code, 2 runs (65 atoms): 1,359 to 1,509 s each on 16 vCPUs (AMD EPYC, Intel Xeon).", "r²SCAN+rVV10 single points that steer the search in the DFT code, 3 runs (65 atoms): 172 to 1,537 s each on 16 vCPUs (AMD EPYC, Intel Xeon)."]}